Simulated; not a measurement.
{"title": "Electromigration barriers: the Si adatom on Mo3Si(100)", "crystal": {"formula": "Mo3Si", "structure": "A15", "space group": "Pm-3n (223)", "r²SCAN conventional cell's edges in Å, and its angles": [4.884, 4.884, 4.884, 90.0, 90.0, 90.0]}, "face": "An ideal cut, bare and relaxed, with no search for a reconstruction or segregation. It has Mo and Si outermost. Of this plane's 2 ideal cuts it's the lowest in r²SCAN, at the exact composition. Of the 5 densest lattice planes that were compared, this has the lowest r²SCAN surface energy, as the mean of a cut's two sides. Those cuts are all between whole layers. A face with only part of its top layer wasn't among them, and can be lower.", "method": "Plane-wave PAW DFT, in a periodic slab of 128 atoms, 8.4 Å thick, with its lowest layers held, about 15 Å of vacuum and a dipole correction, at the perfect crystal's lattice at 0 K, with no spin–orbit coupling or zero-point energy. The learned potential PET-MAD proposed the starting structures, and gives none of the values. Structures and vibrations are r²SCAN's, without spin, with 0.25 eV of Gaussian smearing and k-points about 0.23 Å⁻¹ apart. Energies are single points on an interpolated mesh that is twice as fine, extrapolated from 0.15 eV of smearing to none, each with a search for lower electronic and magnetic states at 0.32 Å⁻¹. PBEsol and RPBE take those structures, scaled to their own volumes of the crystal. The smooth cutoff's middle is 450 eV in r²SCAN and 360 eV in the others. The vibrations of form 2 and the saddle of hop 3 were run separately, in 20 minutes on an H100, and aren't among its listed runs.", "lab_check": "This method missed its lab check. The main method differed from 11 measured barriers of a metal's own adatom, on faces of Al, Cu, Ir, Rh and W, by 22% on average (9 too high), and gave no value for 1 more. Our limit for passing is 20%. Vacancies, formation energies and compounds' faces are unchecked.", "our_tests": "In r²SCAN, on pure metals, larger slabs moved 47 defects' easiest barriers on average by 5% of their mean size (0.29 eV at most, and 8 by over 10%), their formation energies by 10% (0.22 eV, and 22), and 39 activation energies by 4% (0.28 eV, and 7). Denser k-points moved barriers and activation energies by under 1% on average, and δD's prefactor by up to twofold. Compounds' faces weren't tested so. A search can miss a lower form or route. ", "about": "As this defect travels it carries 1 Si atom with it. A migration barrier is the highest saddle of the lowest route found on which the defect advances without end, over the lowest form that has the same atoms, which needn't lie on that route. How much it carries depends on its number too, so the activation energy adds its formation energy, with atoms taken from or given to the bulk. That is an effective energy at 300 °C, with the chemical potentials that the bulk's single defects set at the exact composition. δD is its number per area in equilibrium, with its vibrations' entropy, times its diffusion coefficient and an atom's volume, on a terrace with no steps or thermal expansion. Neither δD nor the activation energy is given where it forms for under 0.15 eV in this slab, since a face with so cheap a defect wouldn't stay as it was cut. Rates are from classical harmonic transition-state theory, with the forms in equilibrium with each other, and are poor for barriers under about 0.15 eV. All methods use r²SCAN's vibrations of all the free atoms, in which any mode under 0.7 THz counts as that, but for a saddle's unstable one. Diffusion is that of a walk on the listed hops. A hop with no prefactor of its own takes that of r²SCAN's limiting one, and a form with no vibrations of its own takes the entropy of r²SCAN's lowest. The walk's count of parallel paths can be threefold off. The temperatures stand for a working chip, an accelerated test and the hottest step in making its wiring, at zero pressure. The current's force isn't calculated here. Lengths are in Å, volumes in Å³, charges in e and moments in μB. Bader charges are rough, and are left out where the program found their basins unstable.", "search": {"about": "The potential tried the extra atom's hops, alone and in exchange with a neighbour. The defect could have at most two further misplaced atoms or empty sites, within about 5 Å, and no deeper than 1.6 Å. It sought no saddle over 7 eV. r²SCAN screened the likely hops by single points, and refined the lowest routes by climbing-image elastic bands.", "on the potential": {"forms": 6, "elastic bands": 62}, "in r²SCAN": {"single points": 6, "relaxations": 4, "elastic bands": 6}}, "supercell": [[9.7678, -9.7678, 0.0], [9.7678, 9.7678, 0.0], [0.0, 0.0, 24.0]], "top layers of the clean face, in r²SCAN": {"Si": {"mean Bader charge": -0.59}, "Mo": {"mean Bader charge": 0.18}}, "forms, with energies over each method's lowest": [{"form": 1, "energy, eV": {"r²SCAN": 0.0, "PBEsol": 0.0, "RPBE": 0.0}, "in r²SCAN": {"parts": [{"part": "Si adatom", "height over the top": 1.37, "straight beneath": "no atom", "neighbours": {"Mo": "1 at 2.50, 1 at 2.54, 1 at 2.69", "Si": "1 at 2.68, 1 at 3.19"}, "Bader charge": -0.21}], "structure": {"elements, in order": "Si8Mo32Si25Mo64", "positions": [[2.442, 2.442, 7.721], [7.3259, -2.442, 7.721], [7.3259, 2.442, 7.721], [7.3259, 7.3259, 7.721], [12.2098, -2.442, 7.721], [12.2098, 2.442, 7.721], [2.442, -2.442, 7.721], [7.3259, -7.3259, 7.721], [9.7678, -7.3259, 6.5], [3.6629, 0.0, 7.721], [1.221, 0.0, 7.721], [9.7678, -7.3259, 8.942], [4.8839, -2.442, 6.5], [8.5468, -4.8839, 7.721], [6.1049, -4.8839, 7.721], [4.8839, -2.442, 8.942], [4.8839, 2.442, 6.5], [8.5468, 0.0, 7.721], [6.1049, 0.0, 7.721], [4.8839, 2.442, 8.942], [14.6518, -2.442, 6.5], [8.5468, 4.8839, 7.721], [6.1049, 4.8839, 7.721], [14.6518, -2.442, 8.942], [9.7678, -2.442, 6.5], [13.4308, -4.8839, 7.721], [10.9889, -4.8839, 7.721], [9.7678, -2.442, 8.942], [9.7678, 2.442, 6.5], [13.4308, 0.0, 7.721], [10.9889, 0.0, 7.721], [9.7678, 2.442, 8.942], [9.7678, 7.3259, 6.5], [13.4308, 4.8839, 7.721], [10.9889, 4.8839, 7.721], [9.7678, 7.3259, 8.942], [14.6518, 2.442, 6.5], [18.3147, 0.0, 7.721], [15.8728, 0.0, 7.721], [14.6518, 2.442, 8.942], [-0.0015, 0.0022, 10.1109], [2.4335, 2.4424, 12.557], [-0.0224, -0.0197, 14.9513], [4.8836, -4.8833, 10.113], [7.3233, -2.4406, 12.5309], [4.8828, -4.8935, 14.9475], [4.8868, -0.0008, 10.1093], [7.3457, 2.443, 12.524], [4.8517, -0.0185, 14.9426], [4.8868, 4.8859, 10.1051], [7.3247, 7.3298, 12.5223], [4.884, 4.937, 14.9269], [9.7676, -4.8856, 10.1164], [12.2059, -2.4385, 12.5271], [9.7699, -4.8844, 14.9528], [9.7678, -0.0024, 10.1126], [12.2093, 2.4397, 12.5258], [9.7508, 0.0013, 14.9491], [9.7702, 4.8834, 10.109], [2.438, -2.4496, 12.521], [9.7591, 4.8747, 14.9467], [14.6495, 0.0015, 10.1114], [7.3265, -7.3227, 12.5278], [14.6466, 0.0149, 14.9462], [4.1238, 2.1706, 16.3151], [2.4431, 1.2263, 10.1179], [12.2106, -6.1118, 10.1165], [9.7711, -7.3251, 11.4647], [3.6648, 0.0109, 12.5267], [1.2062, -0.0113, 12.5247], [9.7739, -7.3307, 14.0023], [2.4016, 1.1334, 14.8309], [12.2364, -6.0645, 14.8532], [7.3254, -3.6591, 10.1086], [7.3264, -1.2251, 10.1099], [4.8786, -2.4383, 11.4581], [8.5561, -4.8839, 12.5315], [6.0949, -4.8784, 12.5223], [4.8769, -2.4552, 13.9773], [7.3164, -3.6774, 14.807], [7.3105, -1.2003, 14.8104], [7.3263, 1.2262, 10.1076], [7.3266, 3.6571, 10.105], [4.875, 2.4428, 11.4409], [8.5508, -0.0022, 12.5239], [6.0908, 0.0051, 12.5287], [4.9286, 2.4774, 13.9301], [7.3012, 1.2092, 14.8226], [7.3099, 3.694, 14.8002], [7.3291, 6.1091, 10.1043], [17.0923, -1.2244, 10.1055], [14.6466, -2.4389, 11.4526], [8.557, 4.8833, 12.5159], [6.1015, 4.8936, 12.5128], [14.6464, -2.4177, 13.9718], [7.3198, 6.0946, 14.8018], [17.0794, -1.2044, 14.8014], [12.2091, -3.6623, 10.1112], [12.2082, -1.2267, 10.1063], [9.7682, -2.4461, 11.4625], [13.4437, -4.8919, 12.5194], [10.9852, -4.8851, 12.5395], [9.7583, -2.4379, 13.9889], [12.1999, -3.6618, 14.813], [12.208, -1.1974, 14.8018], [12.2083, 1.2247, 10.1055], [12.2091, 3.6573, 10.1058], [9.7716, 2.4387, 11.4543], [13.436, 0.0038, 12.5199], [10.9744, 0.0026, 12.5249], [9.7521, 2.4372, 13.9831], [12.1983, 1.2006, 14.8034], [12.2024, 3.6691, 14.8033], [12.2111, 6.1098, 10.1052], [2.4417, -1.2228, 10.107], [9.7674, 7.3236, 11.4557], [13.4391, 4.8816, 12.5215], [10.9792, 4.875, 12.5221], [9.7573, 7.312, 13.9762], [12.2057, 6.064, 14.8025], [2.4078, -1.2686, 14.8134], [17.0934, 1.2258, 10.1075], [7.3268, -6.1086, 10.1081], [14.6509, 2.4433, 11.455], [18.3198, 0.0002, 12.5242], [15.8606, 0.0007, 12.5185], [14.6505, 2.4435, 13.9769], [17.1003, 1.204, 14.7977], [7.3296, -6.0808, 14.8031]]}}}, {"form": 2, "energy, eV": {"r²SCAN": 0.05, "PBEsol": 0.05, "RPBE": 0.06}, "in r²SCAN": {"parts": [{"part": "Si adatom", "height over the top": 1.31, "straight beneath": "no atom", "neighbours": {"Si": "1 at 2.41", "Mo": "1 at 2.51, 1 at 2.80, 1 at 2.82"}}], "its vibrations' entropy over form 1's, in k": 1.5, "its share of these defects at 300 °C": 0.47}}, {"form": 3, "energy, eV": {"r²SCAN": 0.42, "PBEsol": 0.53, "RPBE": 0.38}, "in r²SCAN": {"parts": [{"part": "Si adatom", "height over the top": 1.96, "straight beneath": "no atom", "neighbours": {"Mo": "2 at 2.46", "Si": "1 at 2.66"}}]}}], "hops, with energies likewise": [{"hop": 1, "from form": 2, "to form": 1, "moves": ["Si goes 1.14 Å"], "saddle, eV": {"r²SCAN": 0.05, "PBEsol": 0.05, "RPBE": 0.06}, "note": "Its highest point is an end."}, {"hop": 2, "from form": 2, "to form": 1, "moves": ["Si goes 0.8 Å"], "saddle, eV": {"r²SCAN": 0.05, "PBEsol": 0.05, "RPBE": 0.06}, "note": "To within 0.15 Å, its saddle is also that of this hop in another orientation, and they share its rate in the diffusion."}, {"hop": 3, "from form": 3, "to form": 3, "moves": ["Si goes 1.32 Å"], "saddle, eV": {"r²SCAN": 0.44, "PBEsol": 0.55, "RPBE": 0.39}, "r²SCAN Vineyard prefactor from form 1, THz": 1.5}, {"hop": 4, "from form": 3, "to form": 1, "moves": ["Si goes 2.47 Å"], "saddle, eV": {"r²SCAN": 0.58, "PBEsol": 0.69, "RPBE": 0.52}, "r²SCAN Vineyard prefactor from form 1, THz": 1.9}], "directions": {"along [001]": {"the hops in one period of r²SCAN's route, each in some orientation and sense": [4, 1, 2, 4], "limiting hop": {"r²SCAN": 4, "PBEsol": 4, "RPBE": 4}, "migration barrier, eV": {"r²SCAN": 0.58, "PBEsol": 0.69, "RPBE": 0.52, "spread": "0.17 eV, or 28% of their mean size"}, "activation energy, with its formation, eV": {"r²SCAN": 1.34, "PBEsol": 1.44, "RPBE": 1.18, "spread": "0.26 eV, or 20% of their mean size"}, "rates": {"r²SCAN unstable mode, i THz": 2.2, "r²SCAN Vineyard prefactor from form 1, in the fixed cell, THz": 1.9, "log10 of the passages over one such saddle each way, per second, over the number of defects in the lowest form": {"100 °C": {"r²SCAN": 4.5, "PBEsol": 3.0, "RPBE": 5.2, "spread": 2.2}, "300 °C": {"r²SCAN": 7.2, "PBEsol": 6.2, "RPBE": 7.7, "spread": 1.5}, "400 °C": {"r²SCAN": 7.9, "PBEsol": 7.1, "RPBE": 8.4, "spread": 1.3}}}, "log10 of the defect's own diffusion coefficient at 300 °C, in cm²/s": {"r²SCAN": -8.3, "PBEsol": -9.3, "RPBE": -7.8}, "log10 of δD, in cm³/s": {"100 °C": {"r²SCAN": -28.0, "PBEsol": -29.4, "RPBE": -25.9, "spread": 3.5}, "300 °C": {"r²SCAN": -21.7, "PBEsol": -22.5, "RPBE": -20.3, "spread": 2.2}, "400 °C": {"r²SCAN": -19.9, "PBEsol": -20.7, "RPBE": -18.7, "spread": 2.0}}, "limiting saddle, in r²SCAN": {"moving atoms": [{"element": "Si", "off the straight line": 0.19, "neighbours": {"Si": "1 at 2.41", "Mo": "1 at 2.42, 1 at 2.93"}, "Bader charge": -0.07}], "structure": {"elements, in order": "Si8Mo32Si25Mo64", "positions": [[2.442, 2.442, 7.721], [7.3259, -2.442, 7.721], [7.3259, 2.442, 7.721], [7.3259, 7.3259, 7.721], [12.2098, -2.442, 7.721], [12.2098, 2.442, 7.721], [2.442, -2.442, 7.721], [7.3259, -7.3259, 7.721], [9.7678, -7.3259, 6.5], [3.6629, 0.0, 7.721], [1.221, 0.0, 7.721], [9.7678, -7.3259, 8.942], [4.8839, -2.442, 6.5], [8.5468, -4.8839, 7.721], [6.1049, -4.8839, 7.721], [4.8839, -2.442, 8.942], [4.8839, 2.442, 6.5], [8.5468, 0.0, 7.721], [6.1049, 0.0, 7.721], [4.8839, 2.442, 8.942], [14.6518, -2.442, 6.5], [8.5468, 4.8839, 7.721], [6.1049, 4.8839, 7.721], [14.6518, -2.442, 8.942], [9.7678, -2.442, 6.5], [13.4308, -4.8839, 7.721], [10.9889, -4.8839, 7.721], [9.7678, -2.442, 8.942], [9.7678, 2.442, 6.5], [13.4308, 0.0, 7.721], [10.9889, 0.0, 7.721], [9.7678, 2.442, 8.942], [9.7678, 7.3259, 6.5], [13.4308, 4.8839, 7.721], [10.9889, 4.8839, 7.721], [9.7678, 7.3259, 8.942], [14.6518, 2.442, 6.5], [18.3147, 0.0, 7.721], [15.8728, 0.0, 7.721], [14.6518, 2.442, 8.942], [-0.0054, -0.0005, 10.1015], [2.4468, 2.4603, 12.5199], [-0.0293, -0.0011, 14.9199], [4.883, -4.8846, 10.1095], [7.3277, -2.4397, 12.5244], [4.8832, -4.8856, 14.9461], [4.8811, 0.0031, 10.1262], [7.3327, 2.4416, 12.5313], [4.9591, -0.0571, 14.9594], [4.8847, 4.8831, 10.1128], [7.3244, 7.3241, 12.5245], [4.9022, 4.899, 14.9424], [9.7667, -4.8845, 10.11], [12.2107, -2.4411, 12.5265], [9.7688, -4.8801, 14.9435], [9.7689, 0.0005, 10.1114], [12.211, 2.4438, 12.5253], [9.7812, 0.0017, 14.9509], [9.7664, 4.8839, 10.1123], [2.4434, -2.4375, 12.5395], [9.7739, 4.8809, 14.9477], [14.6492, -0.0012, 10.1099], [7.3248, -7.3232, 12.5201], [14.6491, 0.0074, 14.9422], [3.6038, 0.6917, 16.8025], [2.4441, 1.2232, 10.1136], [12.2111, -6.1087, 10.1097], [9.7704, -7.3294, 11.4542], [3.6617, 0.0063, 12.5646], [1.1959, -0.0144, 12.5044], [9.7505, -7.315, 13.9799], [2.3495, 1.2182, 14.8055], [12.2186, -6.0529, 14.8228], [7.3243, -3.658, 10.1052], [7.3251, -1.2243, 10.1069], [4.8821, -2.4381, 11.4493], [8.5499, -4.8767, 12.5206], [6.0937, -4.8837, 12.5155], [4.8897, -2.4519, 13.9547], [7.3267, -3.6812, 14.8003], [7.362, -1.2117, 14.8], [7.323, 1.225, 10.1083], [7.3249, 3.6576, 10.1075], [4.8861, 2.4423, 11.4683], [8.561, -0.0008, 12.519], [6.1028, 0.007, 12.5306], [4.8857, 2.4432, 13.9832], [7.3474, 1.2115, 14.8123], [7.3253, 3.6799, 14.8073], [7.327, 6.1088, 10.1074], [17.0906, -1.2259, 10.1055], [14.6505, -2.4441, 11.4574], [8.5568, 4.8839, 12.5255], [6.0961, 4.8813, 12.5239], [14.6569, -2.4359, 13.9838], [7.3373, 6.0896, 14.8025], [17.091, -1.2104, 14.8016], [12.2096, -3.6601, 10.106], [12.2094, -1.2254, 10.1059], [9.7701, -2.4431, 11.456], [13.4374, -4.8843, 12.5279], [10.9756, -4.8859, 12.5242], [9.7764, -2.4424, 13.9782], [12.2138, -3.6739, 14.811], [12.2149, -1.1974, 14.8001], [12.2104, 1.2267, 10.105], [12.2079, 3.6607, 10.1063], [9.7698, 2.4446, 11.4561], [13.439, 0.0018, 12.5183], [10.9825, 0.0047, 12.5205], [9.767, 2.4407, 13.9813], [12.2106, 1.2115, 14.8035], [12.2136, 3.6849, 14.8029], [12.21, 6.111, 10.1101], [2.4444, -1.225, 10.1093], [9.7685, 7.3229, 11.4585], [13.44, 4.8867, 12.52], [10.9824, 4.8843, 12.5237], [9.7832, 7.3278, 13.9824], [12.2149, 6.099, 14.8101], [2.4635, -1.1872, 14.8671], [17.0894, 1.2256, 10.1042], [7.3263, -6.1088, 10.104], [14.6507, 2.4428, 11.4533], [18.3143, -0.0061, 12.5166], [15.8615, 0.0012, 12.5179], [14.6509, 2.4464, 13.978], [17.0937, 1.2061, 14.794], [7.3192, -6.0801, 14.8004]]}}}, "across [001]": {"the hops in one period of r²SCAN's route, each in some orientation and sense": [4, 1, 1, 4, 3], "limiting hop": {"r²SCAN": 4, "PBEsol": 4, "RPBE": 4}, "energies and rates": "the same as along [001]", "log10 of the defect's own diffusion coefficient at 300 °C, in cm²/s": {"r²SCAN": -8.3, "PBEsol": -9.3, "RPBE": -7.8}, "log10 of δD, in cm³/s": {"100 °C": {"r²SCAN": -28.0, "PBEsol": -29.4, "RPBE": -25.9, "spread": 3.5}, "300 °C": {"r²SCAN": -21.7, "PBEsol": -22.6, "RPBE": -20.3, "spread": 2.3}, "400 °C": {"r²SCAN": -20.0, "PBEsol": -20.7, "RPBE": -18.8, "spread": 1.9}}}}, "for reference, copper's adatom on (111), calculated alike": {"migration barrier, eV": {"r²SCAN": 0.05, "PBEsol": 0.05, "RPBE": 0.05}, "activation energy, with its formation, eV": {"r²SCAN": 0.94, "PBEsol": 0.99, "RPBE": 0.75}}, "run_times": ["r²SCAN relaxation of the crystal, and its stresses in each functional, in the DFT code (8 atoms): 29 s on 16 vCPUs (AMD EPYC).", "r²SCAN relaxation of the clean face in the DFT code (16 atoms): 18 s on 16 vCPUs (AMD EPYC).", "r²SCAN relaxation, 3 runs (128 to 129 atoms): 112 to 256 s each on 16 vCPUs (AMD EPYC, Intel Xeon).", "r²SCAN single point, with a search for lower electronic states, in the DFT code (128 atoms): 869 s on 16 vCPUs (AMD EPYC).", "PBEsol single point, with a search for lower electronic states, in the DFT code (128 atoms): 265 s on 16 vCPUs (AMD EPYC).", "RPBE single point, with a search for lower electronic states, in the DFT code (128 atoms): 346 s on 16 vCPUs (AMD EPYC).", "r²SCAN vibrations in the DFT code, 3 runs (128 to 129 atoms): 60 to 1,157 s each on one H200.", "search for forms and paths on a learned potential (129 atoms): 624 s on 16 vCPUs (Intel Xeon).", "r²SCAN single points on proposed structures in the DFT code (129 atoms): 605 s on 16 vCPUs (AMD EPYC).", "r²SCAN climbing-image elastic band in the DFT code (129 atoms): 51 s on one H100.", "r²SCAN climbing-image elastic band in the DFT code, 5 runs (129 atoms): 27 to 43 s each on one H200.", "r²SCAN relaxation, 2 runs (129 atoms): 14 to 15 s each on one H200.", "r²SCAN single point, with a search for lower electronic states, in the DFT code, 6 runs (129 atoms): 29 to 55 s each on one H200.", "PBEsol single point, with a search for lower electronic states, in the DFT code, 6 runs (129 atoms): 16 to 26 s each on one H200.", "RPBE single point, with a search for lower electronic states, in the DFT code, 6 runs (129 atoms): 18 to 32 s each on one H200."]}